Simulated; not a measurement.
{"formula": "AgPO3", "space_group": "P2_1/c", "property": "barrier to an ion's migration", "of": {"ion": "Ag", "charge": 1, "mechanism": "vacancy", "path": "the easiest"}, "method": {"name": "r²SCAN in a supercell, on paths from nudged elastic bands in the learned potential PET-MAD", "program": "The DFT code, with UPET 0.3.1 and ASE 3.30 for the paths", "known_error": "For vacancies of singly charged cations in eleven crystals in our tests, plain r²SCAN missed measured barriers by 0.1 eV on average, and at worst by 0.3 eV."}, "notes": ["The barrier is the least energy, above the lowest form of one isolated vacancy, at which the hops that were found join into an endless path. The energy to make the vacancy, its binding to other defects, and zero-point motion are left out.", "The supercell has 80 atoms and repeats every 9.5 Å, with the crystal's lattice held. The vacancy is made by removing Ag⁺, against a uniform background charge, so no polaron goes with it.", "The potential's own figures and the size corrections come from structures that the learned potential PET-MAD relaxed and DFT didn't. The potential was trained on r²SCAN, and has no notion of charge.", "Each energy has its own size correction, for the strain between the defect and its periodic copies, which the potential finds in a cell of 320 atoms.", "An element's sites are numbered in the order in which the structure lists them.", "The search follows a limited number of forms and hops, and can miss a lower path.", "Fixed settings of the search for hops, unless a run says otherwise: BFGS relaxes the defect's forms to 0.015 eV/Å or for 150 steps, whichever comes first. Each hop is first relaxed halfway along, in up to 5 of the roomiest ways past the atoms in between. Only hops that may bear on a barrier, and a few more, get a band, by one of those ways. Another way gets one only if its middle lies below that band's top, so a lower way can be missed. A band starts with 5 to 9 images between its ends, and has springs of 1 eV/Å² and the improved tangent. FIRE moves it to 0.3 eV/Å or for 25 steps, and then, with its top image climbing and looser limits for the others, to 0.04 eV/Å or for 80 steps. A band that passes a resting place is split there. A top image that hasn't settled is then moved on its own, by BFGS. A hop is given up if its ends relax to other places, if over 0.12 eV/Å is left on its top image, or if an atom jumps over 2.2 Å between images. In a larger cell BFGS relaxes each form and saddle to 0.01 eV/Å or for 110 steps, with a saddle kept from moving along its unstable mode, or along its band if none is found. It counts as lost there if its fastest atom's distance to one of its 4 nearest neighbours changes by over 0.3 Å. Any band still running 120 minutes into the search is stopped, and so is any relaxation at 180 minutes.", "Fixed settings of the denser bands in PET-MAD: up to 12 hops that still have no saddle, and may decide the easiest path or the barrier that was asked for, get such bands from two starts, and keep the lower. Those have 7 to 35 images between their ends, whatever number the run has set, and springs of 5 eV/Å². FIRE moves them whole for up to 250 steps, and only then do their top images climb, by BFGS. They are given up 220 minutes into the search, and in this potential the search's other two limits on time are 180 minutes longer than usual.", "Fixed settings of DFT's correction of a hop: it takes up to 10 quasi-Newton steps, which start from the potential's force constants and move no atom over 0.2 Å. They end once the next is predicted to change the energy by under 0.02 eV, or 0.06 after the last that is allowed, and that change is added. A saddle whose first forces reach 0.15 eV/Å (rms) is also tested by a step off it, if any step is left.", "The remaining notes are on the crystal's structure and ground state.", "r²SCAN puts Cu's and Ag's filled d levels too high, so such a compound's gap is typically 0.8 to 1.5 eV too narrow, and can close."], "structure": {"cell": {"a": 7.348, "b": 5.972, "c": 13.643, "beta": 118.53}, "sites": [["Ag", "4e", 0.0068, 0.1737, 0.1208], ["Ag", "4e", 0.2323, 0.0869, 0.4644], ["P", "4e", 0.242, 0.696, 0.2284], ["P", "4e", 0.435, 0.6065, 0.6115], ["O", "4e", 0.1166, 0.6379, 0.7525], ["O", "4e", 0.1339, 0.5512, 0.1267], ["O", "4e", 0.2449, 0.0323, 0.0443], ["O", "4e", 0.3617, 0.5461, 0.3376], ["O", "4e", 0.4341, 0.6829, 0.7246], ["O", "4e", 0.4777, 0.7, 0.0569]], "relaxed_in": "r²SCAN", "starting_structure": "a measured one from the Crystallography Open Database"}, "values": {"barrier_eV": 0.49, "path_crosses_the_crystal": "along b", "hops_calculated_in_DFT": [{"between": "Ag1 and Ag2", "length_Å": 2.93, "saddle_above_the_lowest_form_eV": 0.29}, {"between": "Ag1 and Ag2", "length_Å": 3.57, "saddle_above_the_lowest_form_eV": 0.39}, {"between": "Ag1 and Ag1", "length_Å": 3.86, "saddle_above_the_lowest_form_eV": 0.49}], "neighbours_of_the_moving_ion": {"at_the_limiting_saddle": "2 O at 2.07 Å", "nearest_other_atom_there": "O at 3.04 Å", "nearest_O_there_had_they_not_moved": "1.61 Å", "nearest_O_when_it_is_on_its_lattice_site": "5 at 2.43 to 2.57 Å"}, "size_correction_in_the_barrier_eV": 0.0, "by_the_learned_potential_alone": {"barrier_eV": 0.51, "energies_along_the_limiting_hop_without_size_correction_eV": [0.0, 0.11, 0.35, 0.5, 0.5, 0.5, 0.32, 0.1, 0.01], "limiting_hop_bows_by_Å": 0.0}}, "ground_state": {"method": "r²SCAN", "program": "dft", "energy_above_hull_meV_per_atom": 0, "magnetic_order": "none"}, "notes_on_the_results": {"notes": ["As the potential relaxes it, without DFT, the vacancy is lowest at Ag1. It is 0.32 eV higher at Ag2.", "For the lowest vacancy and 1 of the other saddles, DFT's energy is that of a structure which the potential relaxed and DFT didn't, since DFT's forces on it were already small.", "On the potential's vacancy and saddle, r²SCAN found forces of 0.07 eV/Å (rms). Relaxing the saddle in r²SCAN moved atoms by up to 0.04 Å. That took 1 step for the saddle.", "Of 13 candidate hops, the potential has a finished band for 9. With no correction for the cell's size, it has the limiting hop's top at 0.50 eV. The lowest hops that this calculation left to the potential are one from Ag1 to Ag2, of 4.19 Å, with its top at 0.65 eV; one from Ag1 to Ag2, of 3.84 Å, at 0.73 eV; one from Ag2 to Ag2, of 3.72 Å, at 0.78 eV. Those with no finished band include one from Ag1 to Ag2, of 5.23 Å, whose roughly relaxed middle lies at 1.14 eV.", "By the potential alone, on structures that it relaxed and with its size corrections, joining hops into one network in the bc plane takes 0.11 eV more than its own easiest path.", "Joining hops into one network in all three directions takes 0.71 eV, by a calculation that rests partly on structures which only the potential relaxed.", "In the supercell the potential has 0.50 eV for the saddle that limits its own easiest path, and on the same structures, with no atom moved, a second potential, PET-OMat, has 0.47 eV."]}, "run_times": {"this_property": ["The learned potential PET-MAD, relaxations and nudged elastic bands for a vacancy's hops, then single points of the smaller cell in PET-OMat (79 atoms, at least 9 paths, minima and saddles relaxed again with 319 atoms): 16 min on 16 vCPUs (AMD EPYC).", "The learned potential PET-MAD, finite-difference Hessian to precondition DFT's steps, 4 runs (79 atoms): 59 to 83 s each on 4 vCPUs (AMD EPYC), summing to 5.0 min.", "r²SCAN single point, 6 runs (79 atoms, 1 k-point, charged cell): 26 to 46 s each on 4 vCPUs (Intel Xeon), summing to 3.8 min.", "Together these used 5.0 vCPU-hours."]}}